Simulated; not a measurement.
{"property": "formation energy and charge levels of a defect in a 2D semiconductor or insulator", "host": "monolayer GaSe (GaSe type)", "formula": "GaSe", "defect": "an adatom of Cr", "symbol": "Cr_ad", "series": ["Adatoms on monolayer GaSe, with what is put in changing", "Monolayers with Cr as an adatom, with the host changing"], "method": "Plane-wave PAW DFT in our DFT code, on a free-standing monolayer that repeats only in its plane, with no symmetry and no vibrations. r²SCAN+rVV10 made 138 rough relaxations in a cell of 48 sites at one k-point, from different sites, remade bonds, random moves and net spins, and from the lowest neutral shapes among 120 relaxations in a learned potential. The search had no starts from the learned potential PET-MAD. In 3,051 other cases its starts gave a neutral form over 0.1 eV (4% of a typical gap) below the other first starts' in 1.0%, and such a form of another defect in 2.4%. That test covered only neutral states. r²SCAN+rVV10 relaxed the lowest few at each charge in the main cell of 144 sites at Γ, and HSE06, which has no dispersion here, relaxed the lowest few of those, and each charge's shape at the next. r²SCAN+rVV10 also tried HSE06's lowest. rev-vdW-DF2 relaxed only r²SCAN+rVV10's lowest, or failing that HSE06's. Each of these three functionals has its own lattice, which is held. Forces were brought under 0.025 eV/Å. The charges from −2 to +2 were tried. The screened hybrid is a single point on HSE06's structure. It is r²SCAN with a share of exact exchange that follows the sheet's calculated screening, from 13% at short range to 100% at long range. Spin–orbit coupling is only in the values that name it, which are single points with any moment along the normal. Each listed charge's lowest state in the main cell was tested by our DFT code's search for lower electronic states. A charged cell is corrected to a lone defect by our own form of the dielectric-slab correction (after Komsa and others, Phys. Rev. X 4, 031044), with r²SCAN+rVV10's static polarisabilities and the far atoms' potentials.", "lab_check_and_known_error": "This kind missed its lab check for levels, sites and ionisation energies, and passed it for the type of doping. The levels were measured by tunnelling in Mo and W dichalcogenides on substrates, while these sheets are free, and are themselves uncertain by 0.1 to 0.35 eV. With spin–orbit shifts added, HSE06's one-electron levels missed 21 measured depths by 0.30 eV on average (14% of the gap, against a mark of 10%), mostly by being shallower, and ordered 87% of clearly different pairs rightly. Its charge transition levels missed 12 by 0.29 eV (15%), the screened hybrid's by 0.27 (14%), and both ordered only 55% rightly. HSE06 had the measured type of doping in 24 of 26 cases, and the site, shape or spin in 10 of 14, some of them measured on thicker crystals, and two hosts' ionisation energies missed by 3% on average. Before doubtful measurements were set aside those were 25 of 29, 10 of 15 and, for three hosts, 6%. No formation energy was checked against a measurement. In r²SCAN+rVV10, and mostly in Mo and W dichalcogenides, a cell about twice as large moved formation energies and levels by 0.02 eV on average (under 1% of the mean energy or gap), though a shallow carrier's can move by 0.2. In that functional VASP repeated 49 formation energies to 0.02 eV on average (0.7% of their mean size), and 99 levels to under 0.01 eV (0.3% of the gap). In 59 cases from across this kind, a search with three times the starts found an HSE06 state that was over 0.1 eV lower (4% of a typical gap) at 10 of 195 charges, by up to 0.85 eV, though at none in a Mo or W dichalcogenide.", "definitions": "A defect counts as named while its guests stay near their sites and no other atom leaves its own by most of a bond. Other defects of the same atoms, such as swaps, weren't searched in full. Charge transition levels are thermodynamic, between the lowest shapes and spins found at each charge, and include the weakly screened energy of charging a sheet in vacuum. Of the band gaps, only the screened hybrid's and G₀W₀'s have that energy too, so a level just beyond another method's edge (a negative depth) can be inside a free sheet's gap. The screened hybrid's depths can be a few tenths of an eV too large, as its gap is mostly wider than G₀W₀'s and lacks spin–orbit coupling. A substrate or a dielectric would narrow the gap, and make donors and acceptors shallower. A carrier spreads over the cell if its mean weight on the outer half of the atoms is over 60% of that on all. A charge that is only such a carrier isn't counted, and a method that doesn't hold a charge has no value for its levels. A defect that is positive at mid-gap acts as a donor, and one that is negative as an acceptor, while a neutral one may still be a deep trap. There two charges are given where a level lies within 0.1 eV, and a neutral defect's spread carrier counts as given up. The screening length is 2π times the in-plane polarisability. One-electron levels are Kohn–Sham eigenvalues above that method's valence band, aligned by the far atoms with no charge correction. They're among the ten bands on either side of the last filled one, less those that spread over the cell. Without spin or spin–orbit coupling each holds two electrons. HSE06's solid reservoirs have r²SCAN+rVV10's cells, which are scaled to its own minimum unless they hold layers, chains or molecules. In a limit that is rich in one of the host's elements, the monolayer sets the other's, and no further compound is considered. A method in which the monolayer is unstable against its elements has no such limits. Heights count from the bent sheet, and nearest atoms are in Å from the defect's middle, with z along the normal. Moments are Hirshfeld's. A small v is a vacancy.", "notes": ["The functionals differ over magnetic metals, and HSE06 suits them least, so formation energies from metallic Cr are less sure, though the levels don't rest on that. In HSE06, r²SCAN+rVV10 and rev-vdW-DF2 that metal has 3.2, 2.4 and 0.7 μB, and a cohesion of 2.8, 3.7 and 4.3 eV an atom.", "Cr_ad(-1) is counted, in r²SCAN+rVV10 and the runs that start from it, with another shape. There: One Se lies 1.22 Å outwards and 0.66 Å sideways from a site of Se, with 1 Cr at 2.36 Å and 1 Ga at 2.38 Å. From it, that site's other neighbours are 2 Ga at 3.49 Å. One Cr lies 0.33 Å beyond the sheet's outer plane of atoms, in a hollow, with 3 Se at 2.36, 2.64 and 2.66 Å and 2 Ga at 2.44 Å.", "Cr_ad(-1) has opposed moments in HSE06, which favours them, so it may be a broken-symmetry stand-in for the true spin state. Its largest moment is 4.0 μB there, and 3.3 in r²SCAN+rVV10.", "Cr_ad(-1) ended with another shape in rev-vdW-DF2 than it started with.", "Cr_ad(-2) fits the model of its charge poorly, so its correction is less sure.", "In HSE06 the charge -1 is stable over less than 0.15 eV, which is within the method's error."], "host_values": {"lattice_constants_Å": {"HSE06": [3.776], "r²SCAN+rVV10": [3.751], "rev-vdW-DF2": [3.793]}, "bonds_in_HSE06_Å": {"Ga–Ga": [2.46], "Ga–Se": [2.47]}, "band_gap_eV": {"HSE06": 2.85, "screened hybrid": 3.74, "r²SCAN+rVV10": 2.59, "rev-vdW-DF2": 1.86, "r²SCAN+rVV10 with spin–orbit coupling": 2.57, "G₀W₀ from r²SCAN, on HSE06's structure": 3.68}, "valence_band_from_the_vacuum_eV": {"HSE06": -6.31, "screened hybrid": -6.79, "r²SCAN+rVV10": -6.08, "rev-vdW-DF2": -6.02, "r²SCAN+rVV10 with spin–orbit coupling": -6.06}, "static_screening_length_in_r²SCAN+rVV10_Å": 37.5, "carriers_trapped_by_the_perfect_sheet": {"about": "In the same cells and methods, the sheet with no defect was searched for a pair of holes or of electrons that traps itself, from joined atoms and broken bonds, and in HSE06 for a single carrier, from a few distortions. A positive depth means that they are lower trapped than in the band, and a negative one that the state is metastable. No barrier to trapping was calculated, and none of this was checked against a measurement.", "states": [{"carriers": "two electrons", "structure_in_HSE06": "One Ga lies 0.44 Å inwards and 0.91 Å sideways from a site of Ga, with 2 Ga at 2.42 and 2.65 Å and 2 Se at 2.49 Å. From it, that site's other neighbours are 1 Se at 3.48 Å. One Ga lies 0.45 Å inwards and 0.92 Å sideways from a site of Ga, with 2 Ga at 2.42 and 2.65 Å and 2 Se at 2.48 and 2.50 Å. From it, that site's other neighbours are 1 Se at 3.50 Å. Those two sites are 4.51 Å apart.", "transition": "(0/-2)", "below_the_conduction_band_eV": {"HSE06": -0.55, "screened hybrid": -0.11, "r²SCAN+rVV10": -0.57}}, {"carriers": "a hole", "structure_in_HSE06": "No bond is made or broken. The largest moment is 0.08 μB, on Se.", "transition": "(+1/0)", "above_the_valence_band_eV": {"HSE06": -0.27, "screened hybrid": 0.17}}, {"carriers": "two holes", "structure_in_HSE06": "Of the host's atoms, these have drawn apart: Ga–Ga from 2.46 to 4.26 Å.", "transition": "(+2/0)", "above_the_valence_band_eV": {"HSE06": -0.57, "screened hybrid": -0.21, "r²SCAN+rVV10": -0.91}}]}, "formation_energy_eV_per_formula_unit": {"HSE06": -1.42, "r²SCAN+rVV10": -1.26, "rev-vdW-DF2": -1.06}}, "formation_energy_when_neutral_eV": {"from bcc Cr": {"HSE06": 2.3, "r²SCAN+rVV10": 2.81, "rev-vdW-DF2": 3.03}}, "energy_released_as_the_free_neutral_atom_joins_the_sheet_eV": {"HSE06": 0.51, "r²SCAN+rVV10": 0.93, "rev-vdW-DF2": 1.31}, "charge_with_the_Fermi_level_at_mid_gap": {"HSE06": "+1", "screened hybrid": "+1", "r²SCAN+rVV10": "+1", "rev-vdW-DF2": "+1 or 0"}, "charges_stable_within_the_gap": {"HSE06": [1, 0, -1], "screened hybrid": [1, 0, -1, -2]}, "charge_transition_levels": [{"transition": "(+2/+1)", "from_the_vacuum_eV": {"HSE06": -6.96, "screened hybrid": -7.02, "r²SCAN+rVV10": -6.82, "rev-vdW-DF2": -6.74, "r²SCAN+rVV10 with spin–orbit coupling": -6.81}, "above_the_valence_band_eV": {"HSE06": -0.65, "screened hybrid": -0.23, "r²SCAN+rVV10": -0.74, "rev-vdW-DF2": -0.72, "r²SCAN+rVV10 with spin–orbit coupling": -0.75}, "below_the_conduction_band_eV": {"HSE06": 3.5, "screened hybrid": 3.97, "r²SCAN+rVV10": 3.33, "rev-vdW-DF2": 2.58, "r²SCAN+rVV10 with spin–orbit coupling": 3.32}, "notes_on_the_results": {"caution": ["In HSE06 and the screened hybrid the perfect sheet's own level for trapped holes is deeper than this one or within 0.2 eV of it, so in this step the defect holds them little better, if at all."]}}, {"transition": "(+1/0)", "from_the_vacuum_eV": {"HSE06": -4.45, "screened hybrid": -4.58, "r²SCAN+rVV10": -4.69, "rev-vdW-DF2": -5.11, "r²SCAN+rVV10 with spin–orbit coupling": -4.69}, "above_the_valence_band_eV": {"HSE06": 1.86, "screened hybrid": 2.21, "r²SCAN+rVV10": 1.4, "rev-vdW-DF2": 0.91, "r²SCAN+rVV10 with spin–orbit coupling": 1.37}, "below_the_conduction_band_eV": {"HSE06": 0.99, "screened hybrid": 1.53, "r²SCAN+rVV10": 1.19, "rev-vdW-DF2": 0.95, "r²SCAN+rVV10 with spin–orbit coupling": 1.2}}, {"transition": "(0/-1)", "caution": "Some of these results are doubtful; see the notes after them.", "from_the_vacuum_eV": {"HSE06": -3.59, "screened hybrid": -3.63, "r²SCAN+rVV10": -3.73, "rev-vdW-DF2": -4.13, "r²SCAN+rVV10 with spin–orbit coupling": -3.74}, "above_the_valence_band_eV": {"HSE06": 2.72, "screened hybrid": 3.16, "r²SCAN+rVV10": 2.35, "rev-vdW-DF2": 1.89, "r²SCAN+rVV10 with spin–orbit coupling": 2.32}, "below_the_conduction_band_eV": {"HSE06": 0.12, "screened hybrid": 0.58, "r²SCAN+rVV10": 0.24, "rev-vdW-DF2": -0.03, "r²SCAN+rVV10 with spin–orbit coupling": 0.25}, "notes_on_the_results": {"caution": ["At the charge -1, r²SCAN+rVV10 has another shape or spin than HSE06, and rev-vdW-DF2 starts from that. At the charge -1 the same atoms were 0.7 eV lower as another defect, in HSE06, which isn't counted."]}}, {"transition": "(-1/-2)", "caution": "Some of these results are doubtful; see the notes after them.", "from_the_vacuum_eV": {"HSE06": -3.35, "screened hybrid": -3.41, "r²SCAN+rVV10": -3.22, "rev-vdW-DF2": -3.13, "r²SCAN+rVV10 with spin–orbit coupling": -3.22}, "above_the_valence_band_eV": {"HSE06": 2.96, "screened hybrid": 3.39, "r²SCAN+rVV10": 2.86, "rev-vdW-DF2": 2.88, "r²SCAN+rVV10 with spin–orbit coupling": 2.84}, "below_the_conduction_band_eV": {"HSE06": -0.12, "screened hybrid": 0.35, "r²SCAN+rVV10": -0.27, "rev-vdW-DF2": -1.02, "r²SCAN+rVV10 with spin–orbit coupling": -0.27}, "notes_on_the_results": {"caution": ["At the charge -1, r²SCAN+rVV10 has another shape or spin than HSE06, and rev-vdW-DF2 starts from that. At the charge -1 the same atoms were 0.7 eV lower as another defect, in HSE06, which isn't counted."]}}], "agreement_of_the_methods": "HSE06, r²SCAN+rVV10 and rev-vdW-DF2 agree on the sign of the formation energy from the elements, and span 0.73 eV, or 24% of the largest. HSE06, screened hybrid, r²SCAN+rVV10 and rev-vdW-DF2 agree on its charge at mid-gap, though a level lies close to there. From the vacuum, the 4 functionals' (+2/+1) levels span 0.28 eV, or 10% of HSE06's gap. From the vacuum, the 4 functionals' (+1/0) levels span 0.66 eV, or 23% of HSE06's gap. From the vacuum, the 4 functionals' (0/-1) levels span 0.54 eV, or 19% of HSE06's gap. From the vacuum, the 4 functionals' (-1/-2) levels span 0.28 eV, or 10% of HSE06's gap.", "states": [{"charge": 2, "method": "HSE06", "net_spin_μB": 4, "structure": "One Cr lies 1.29 Å beyond the sheet's outer plane of atoms, in a hollow, with 3 Se at 2.47, 2.53 and 2.57 Å.", "largest_moments_μB": ["Cr 3.94"], "Bader_charges_e": ["Cr +1.14"], "one_electron_levels_in_the_gap_eV": {"HSE06": ["0.61: up, empty, 64% on Cr, 23% on Se, 13% on Ga", "2.19: up, empty, 37% on Cr, 35% on Ga, 28% on Se", "2.74: up, empty, 58% on Ga, 40% on Se", "2.78: up, empty, 58% on Ga, 40% on Se", "2.56: down, empty, 50% on Ga, 34% on Se, 16% on Cr", "2.70: down, empty, 37% on Cr, 36% on Ga, 27% on Se", "2.76 (×2): down, empty, 50% on Ga, 42% on Se, 7% on Cr", "2.80: down, empty, 59% on Ga, 39% on Se"], "r²SCAN+rVV10 with spin–orbit coupling": ["0.05: empty", "1.81: empty", "2.32: empty", "2.40 (×3): empty", "2.43: empty", "2.48 (×2): empty", "2.52: empty"]}, "charge_correction_eV": 3.1, "nearest_atoms": ["Cr 0.00 0.00 3.59", "Se -0.01 -2.08 2.25", "Se 1.86 1.09 2.27", "Se -1.91 1.10 2.28", "Ga -0.02 2.28 1.10", "Ga -2.01 -1.10 1.08", "Ga 1.98 -1.12 1.07"]}, {"charge": 1, "method": "HSE06", "net_spin_μB": 5, "structure": "One Cr lies 1.56 Å beyond the sheet's outer plane of atoms, in a hollow, with 3 Se at 2.68 Å.", "largest_moments_μB": ["Cr 4.67", "Se 0.05", "Se 0.05", "Se 0.05"], "Bader_charges_e": ["Cr +0.78"], "one_electron_levels_in_the_gap_eV": {"HSE06": ["0.26 (×2): up, filled, 67% on Cr, 21% on Se, 12% on Ga", "2.48: up, empty, 36% on Ga, 32% on Cr, 32% on Se"], "r²SCAN+rVV10 with spin–orbit coupling": ["0.38 (×3): filled", "0.75 (×2): filled", "2.00: empty", "2.51: empty"]}, "charge_correction_eV": 0.81, "nearest_atoms": ["Cr 0.00 0.00 3.88", "Se -1.87 1.08 2.29", "Se 1.87 1.08 2.29", "Se 0.00 -2.16 2.29", "Ga 0.00 2.24 1.13", "Ga -1.94 -1.12 1.12", "Ga 1.94 -1.12 1.13"], "next_states_found": [{"higher_by_eV": {"HSE06": 0.01}, "net_spin_μB": 5, "structure": "One Cr lies 1.58 Å beyond the sheet's outer plane of atoms, in line with a site of Ga along the normal, with 3 Se at 2.69 Å and 1 Ga at 2.89 Å."}]}, {"charge": 0, "method": "HSE06", "net_spin_μB": 4, "structure": "One Cr lies 0.62 Å beyond the sheet's outer plane of atoms, in a hollow, with 3 Se at 2.43, 2.45 and 2.87 Å and 2 Ga at 2.43 and 3.11 Å. Of the host's atoms, these have drawn apart: Ga–Se from 2.47 to 3.08 Å and Ga–Se from 2.47 to 3.37 Å.", "largest_moments_μB": ["Cr 3.96", "Ga -0.06", "Ga -0.06", "Se 0.06"], "Bader_charges_e": ["Cr +0.80"], "one_electron_levels_in_the_gap_eV": {"HSE06": ["0.06: up, filled, 52% on Se, 28% on Cr, 20% on Ga", "0.25: up, filled, 45% on Cr, 29% on Se, 26% on Ga", "2.79: up, empty, 48% on Ga, 41% on Se, 11% on Cr", "2.84: up, empty, 56% on Ga, 42% on Se", "0.85: down, filled, 47% on Ga, 37% on Se, 17% on Cr", "2.81: down, empty, 63% on Ga, 37% on Se"], "r²SCAN+rVV10 with spin–orbit coupling": ["0.02: filled", "0.15: filled", "0.34: filled", "0.63: filled", "0.67: filled", "0.77: filled", "2.40: empty", "2.43: empty", "2.48: empty"]}, "nearest_atoms": ["Cr 0.00 0.00 3.07", "Se -1.09 -2.17 2.94", "Ga 1.38 -0.68 1.19", "Se 1.42 1.97 2.75", "Se -2.39 1.46 2.46", "Ga -2.49 -0.84 1.42", "Ga -0.47 2.67 1.36", "Se 3.28 -1.78 2.37"], "next_states_found": [{"higher_by_eV": {"HSE06": 0.04}, "net_spin_μB": 4, "structure": "One Cr lies 0.97 Å beyond the sheet's outer plane of atoms, with 1 Ga at 2.44 Å and 3 Se at 2.45 and 2.66 (×2) Å. Of the host's atoms, these have drawn apart: Ga–Se from 2.47 to 3.56 Å."}, {"higher_by_eV": {"HSE06": 0.13}, "net_spin_μB": 6, "structure": "One Cr lies 1.87 Å beyond the sheet's outer plane of atoms, in a hollow, with 3 Se at 2.85 Å."}]}, {"charge": -1, "method": "HSE06", "net_spin_μB": 3, "structure": "One Se lies 0.70 Å outwards and 0.70 Å sideways from a site of Se, with 1 Cr at 2.44 Å and 2 Ga at 2.46 and 2.49 Å. From it, that site's other neighbours are 1 Ga at 3.35 Å. One Cr lies 0.62 Å beyond the sheet's outer plane of atoms, in a hollow, with 2 Se at 2.44 and 2.46 Å and 1 Ga at 2.48 Å. Around a taken site of Se, Ga–Ga has closed from 3.78 to 3.00 Å. Of the host's atoms, these have drawn apart: Ga–Se from 2.47 to 3.75 Å.", "largest_moments_μB": ["Cr 4.02", "Ga -0.37", "Ga -0.12", "Ga -0.11", "Se -0.08", "Ga -0.07", "Se -0.05"], "Bader_charges_e": ["Se -0.83", "Cr +0.77"], "one_electron_levels_in_the_gap_eV": {"HSE06": ["0.03: up, filled, 47% on Se, 27% on Cr, 26% on Ga", "0.06: up, filled, 57% on Se, 32% on Ga, 12% on Cr", "0.10: up, filled, 59% on Se, 33% on Ga, 8% on Cr", "0.49: up, filled, 49% on Cr, 27% on Se, 24% on Ga", "2.62: up, empty, 59% on Ga, 37% on Se, 5% on Cr", "0.04 (×2): down, filled, 64% on Se, 36% on Ga", "1.01: down, filled, 50% on Ga, 37% on Se, 14% on Cr", "1.75: down, filled, 64% on Ga, 32% on Se"], "r²SCAN+rVV10 with spin–orbit coupling": ["0.07 (×2): filled", "0.10: filled", "0.17: filled", "0.33: filled", "0.38: filled", "0.48: filled", "0.63: filled", "0.87: filled", "1.36: filled", "1.41: filled", "2.46: empty"]}, "charge_correction_eV": 0.7, "nearest_atoms": ["Se -0.75 -0.96 3.12", "Cr 0.75 0.96 3.05", "Ga 0.02 -2.52 1.33", "Ga -2.01 0.36 1.47", "Ga 1.60 -0.01 0.94", "Se 1.80 3.18 2.90", "Se -2.02 2.65 2.47", "Se -2.02 -3.92 2.32", "Ga -0.05 3.77 1.42", "Se 3.64 -0.61 2.35", "Se -4.08 -0.63 2.42", "Se 1.79 -3.87 2.39"], "next_states_found": [{"higher_by_eV": {"HSE06": 0.14}, "net_spin_μB": 3, "structure": "One Se lies 1.30 Å outwards and 0.79 Å sideways from a site of Se, with 1 Cr at 2.37 Å and 1 Ga at 2.38 Å. From it, that site's other neighbours are 2 Ga at 3.44 and 3.70 Å. One Cr lies 0.48 Å beyond the sheet's outer plane of atoms, in a hollow, with 3 Se at 2.37, 2.65 and 2.86 Å and 2 Ga at 2.48 and 2.53 Å. The sheet bends by 0.2 Å across the cell."}, {"higher_by_eV": {"HSE06": 0.17}, "net_spin_μB": 5, "structure": "One Ga lies 0.51 Å inwards and 1.23 Å sideways from a site of Ga, with 3 Ga at 2.45 and 2.88 (×2) Å and 2 Se at 2.59 Å. From it, that site's other neighbours are 1 Se at 3.80 Å. One Cr lies 1.47 Å beyond the sheet's outer plane of atoms, in a hollow, with 3 Se at 2.54 and 2.69 (×2) Å."}]}, {"charge": -2, "method": "HSE06", "net_spin_μB": 4, "structure": "One Cr lies 0.57 Å beyond the sheet's outer plane of atoms, in a hollow, with 2 Se at 2.46 Å and 1 Ga at 2.52 Å. Of the host's atoms, these have drawn together: Ga–Ga from 3.78 to 2.48 Å. Of the host's atoms, these have drawn apart: Ga–Se from 2.47 to 3.49 Å, Ga–Se from 2.47 to 3.53 Å and Ga–Se from 2.47 to 3.71 Å.", "largest_moments_μB": ["Cr 4.06", "Ga -0.11"], "Bader_charges_e": ["Cr +0.73"], "one_electron_levels_in_the_gap_eV": {"HSE06": ["0.00: up, filled, 42% on Se, 33% on Cr, 26% on Ga", "0.06: up, filled, 62% on Se, 29% on Ga, 9% on Cr", "0.12: up, filled, 57% on Se, 31% on Ga, 12% on Cr", "0.19: up, filled, 43% on Se, 35% on Cr, 22% on Ga", "0.23: up, filled, 51% on Cr, 34% on Se, 15% on Ga", "0.27: up, filled, 72% on Se, 20% on Ga, 8% on Cr", "0.63: up, filled, 48% on Cr, 28% on Se, 24% on Ga", "1.41: up, filled, 58% on Ga, 35% on Se, 7% on Cr", "0.10 (×2): down, filled, 66% on Se, 34% on Ga", "0.27: down, filled, 79% on Se, 19% on Ga", "1.09: down, filled, 52% on Ga, 42% on Se, 6% on Cr", "1.64: down, filled, 61% on Ga, 28% on Se, 11% on Cr"], "r²SCAN+rVV10 with spin–orbit coupling": ["0.10 (×3): filled", "0.13: filled", "0.34: filled", "0.38 (×2): filled", "0.54: filled", "0.66: filled", "0.88: filled", "0.94: filled", "1.03: filled", "1.35: filled", "1.50: filled"]}, "charge_correction_eV": 2.87, "nearest_atoms": ["Cr 0.00 0.00 3.01", "Se 1.13 2.18 2.90", "Se -1.43 -2.00 3.12", "Ga 1.10 -0.97 0.96", "Ga -2.68 -0.69 1.49", "Se -2.68 1.65 2.46", "Ga -0.71 2.75 1.41", "Se 3.09 -1.59 2.40", "Ga -0.16 -3.09 1.23"], "next_states_found": [{"higher_by_eV": {"HSE06": 0.15}, "net_spin_μB": 4, "structure": "One Se lies 1.38 Å outwards and 0.83 Å sideways from a site of Se, with 1 Cr at 2.40 Å and 1 Ga at 2.41 Å. From it, that site's other neighbours are 2 Ga at 3.48 and 3.57 Å. One Cr lies 0.80 Å beyond the sheet's outer plane of atoms, in a hollow, with 2 Se at 2.40 and 2.47 Å and 2 Ga at 2.52 and 3.00 Å. Around a taken site of Se, Ga–Ga has closed from 3.78 to 3.13 Å. Of the host's atoms, these have drawn together: Ga–Ga from 3.78 to 2.56 Å. Of the host's atoms, these have drawn apart: Ga–Se from 2.47 to 3.88 Å. The sheet bends by 0.3 Å across the cell."}, {"higher_by_eV": {"HSE06": 0.66}, "net_spin_μB": 6, "structure": "One Se lies 0.88 Å outwards and 0.68 Å sideways from a site of Se, with 2 Ga at 2.48 Å and 1 Cr at 2.52 Å. From it, that site's other neighbours are 1 Ga at 3.47 Å. One Cr lies 0.91 Å beyond the sheet's outer plane of atoms, in a hollow, with 3 Se at 2.52 (×2) and 2.74 Å and 2 Ga at 2.64 and 2.97 Å. Around a taken site of Se, Ga–Ga has closed from 3.78 to 3.06 Å and Ga–Ga has closed from 3.78 to 3.23 Å. Of the host's atoms, these have drawn together: Ga–Ga from 3.78 to 2.60 Å. Of the host's atoms, these have drawn apart: Ga–Se from 2.47 to 3.32 Å and Ga–Se from 2.47 to 3.75 Å. The sheet bends by 0.2 Å across the cell."}]}], "lowest_neutral_shapes_of_the_search": [{"method": "r²SCAN+rVV10, roughly, in the small cell", "above_the_lowest_eV": 0.0, "net_spin_μB": 4, "structure": "One Cr lies 0.44 Å beyond the sheet's outer plane of atoms, in a hollow, with 3 Se at 2.40, 2.43 and 2.69 Å and 3 Ga at 2.41, 2.87 and 3.04 Å. Of the host's atoms, these have drawn apart: Ga–Se from 2.46 to 2.95 Å and Ga–Se from 2.46 to 3.37 Å."}, {"method": "r²SCAN+rVV10, roughly, in the small cell", "above_the_lowest_eV": 0.03, "net_spin_μB": 4, "structure": "One Cr lies 0.89 Å beyond the sheet's outer plane of atoms, in a hollow, with 1 Ga at 2.39 Å and 3 Se at 2.42, 2.59 and 2.61 Å. Of the host's atoms, these have drawn apart: Ga–Se from 2.46 to 3.52 Å."}, {"method": "r²SCAN+rVV10, roughly, in the small cell", "above_the_lowest_eV": 0.18, "net_spin_μB": 6, "structure": "One Cr lies 1.86 Å beyond the sheet's outer plane of atoms, in a hollow, with 3 Se at 2.83 (×2) and 2.84 Å."}, {"method": "r²SCAN+rVV10, roughly, in the small cell", "above_the_lowest_eV": 0.23, "net_spin_μB": 6, "structure": "One Cr lies 1.88 Å beyond the sheet's outer plane of atoms, in line with a site of Ga along the normal, with 3 Se at 2.85 Å and 1 Ga at 3.09 Å."}], "run_times": ["r²SCAN+rVV10 single point in our DFT code (48 atoms): 17 s on 4 vCPUs (AMD EPYC).", "r²SCAN+rVV10 rough relaxations of the search, up to eight in turn, in our DFT code, 29 runs (49 atoms): 125 to 6,950 s each on 4 vCPUs (AMD EPYC 9755).", "relaxations with a learned potential, and not DFT (49 atoms): 7 s on one shared H100.", "r²SCAN+rVV10 single point in our DFT code, 7 runs (144 to 145 atoms): 64 to 458 s each on 16 vCPUs (AMD EPYC, AMD EPYC 9755).", "r²SCAN+rVV10 relaxation in our DFT code, 18 runs (145 atoms): 362 to 1,061 s each on 16 vCPUs (AMD EPYC 9755).", "HSE06 single point in our DFT code (144 atoms): 14 s on one H200.", "HSE06 relaxation in our DFT code, 28 runs (145 atoms): 20 to 66 s each on one H100.", "HSE06 search for a lower electronic state in our DFT code, 7 runs (145 atoms): 56 to 118 s each on one H100.", "r²SCAN+rVV10 search for a lower electronic state in our DFT code, 8 runs (145 atoms): 723 to 1,341 s each on 16 vCPUs (AMD EPYC 9755).", "screened hybrid single point in our DFT code (144 atoms): 48 s on one H200.", "screened hybrid single point with a search for a lower electronic state in our DFT code, 5 runs (145 atoms): 150 to 277 s each on one H100.", "rev-vdW-DF2 single point in our DFT code (144 atoms): 47 s on 16 vCPUs (AMD EPYC).", "rev-vdW-DF2 relaxation with a search for a lower electronic state in our DFT code, 5 runs (145 atoms): 582 to 986 s each on 16 vCPUs (AMD EPYC 9755).", "r²SCAN+rVV10 spin–orbit single point in our DFT code (144 atoms): 16 s on one H200.", "r²SCAN+rVV10 spin–orbit single point with a search for a lower electronic state in our DFT code, 5 runs (145 atoms): 54 to 78 s each on one H100."]}